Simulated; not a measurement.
{"formula": "KAmPo2", "space_group": "R-3m", "property": "magnetic ground state among collinear orders", "method": {"name": "r²SCAN+rVV10", "program": "dft", "known_error": "On compounds of Ce, Yb and the actinides in our tests, it told rightly whether a magnet has a net moment or is an antiferromagnet in 29 of 41, and gave moments to 30 of 43 that have no magnetic order."}, "notes": ["The moments are spins alone, and a site's is that within a sphere whose radius is about 0.4 of its atom's shortest bond.", "The values with spin–orbit coupling rest on a further run, with no atom moved and the spins started along c. All the others leave it out.", "Nearly all the compounds of Am and Po from which the hull is built are copies of like elements' compounds, so a missing competing phase is likelier than usual.", "A partly filled 5f shell has several states in r²SCAN, and a calculation can end in one that is up to 0.1 eV per atom above the lowest, with another gap and another ranking of the magnetic orders. In our tests, r²SCAN's volumes for metals with moments on americium ran from 4 to 15% too large. In our tests against measurement, r²SCAN bound trivalent americium too weakly, by about 0.8 eV for each Am atom, and tetravalent by 0.4. So it can make americium divalent where it really isn't.", "The moments on americium are the spins alone, without the orbital moment. In trivalent americium, the usual kind, the orbital moment cancels the spin, so americium may really have no moment.", "DFT can miss strong correlation in the 5f bands of americium, so the real states at the Fermi level may be quite different.", "r²SCAN+rVV10 can give a metal moments that are too large, or that the real one lacks, and can choose the wrong order."], "caution": "Some of these results are doubtful; see the notes after them.", "values": {"magnetic_order": "antiferromagnetic", "kind_of_order_is_decided_in_this_method": false, "net_moment_μB_per_formula_unit": 0.0, "site_moments_μB": {"Am": [6.33, -6.33], "Po": [0.19, -0.19]}, "with_spin_orbit": {"sizes_of_spin_moments_μB": {"Am": 6.16, "Po": 0.11}}, "without_it_on_the_same_k_points": {"sizes_of_spin_moments_μB": {"Am": 6.33, "Po": 0.19}}, "list_of_orders": [{"order": "the ground state's order (spins opposed in none of the Am–Am pairs at 4.68 Å and all at 8.67 Å)", "energy_meV_per_magnetic_atom": -2.3}, {"order": "spins opposed in none of the Am–Am pairs at 4.68 Å and half at 8.67 Å", "energy_meV_per_magnetic_atom": -1.2}, {"order": "parallel spins", "energy_meV_per_magnetic_atom": 0}, {"order": "spins opposed in 1/3 of the Am–Am pairs at 4.68 Å and 5/6 at 8.67 Å", "energy_meV_per_magnetic_atom": 43}]}, "structure": {"cell": {"a": 4.685, "c": 24.659}, "sites": [["K", "3a", 0, 0, 0], ["Am", "3b", 0, 0, 0.5], ["Po", "6c", 0, 0, 0.2388]], "relaxed_in": "r²SCAN+rVV10", "starting_structure": "a guess, made by putting other elements into another crystal's structure, with its cell estimated from like compounds, by learned potentials and a fit to DFT's volumes"}, "ground_state": {"method": "r²SCAN+rVV10", "program": "dft", "energy_above_hull_meV_per_atom": 9}, "notes_on_the_results": {"notes": ["By their coarse meshes of k-points, the list's energies can be several meV off.", "The magnetic order is undecided, since the lowest states are too close to rank with confidence. One of them has a net moment of 6.0 μB per formula unit, and the values are for another. Spins are parallel out to 8.11 Å, and opposed in all of the Am–Am pairs at 8.65 Å and in none at 9.37 Å. The spins form alternating (001) layers, 8.2 Å apart.", "This is the lowest state found from six collinear starts. The list's distances and energies, per Am, are from rougher runs with fewer k-points, on the structure relaxed from parallel spins. With the two compared states relaxed and with the full k-points, this state lies 1.0 meV per Am below parallel spins. The list leaves out further states, from +79 up."]}}